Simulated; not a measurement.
{"formula": "C6H11NO3", "space_group": "P2_1", "property": "spin–orbit splittings at the band edges", "method": {"name": "r²SCAN with spin–orbit coupling", "program": "dft", "known_error": "In our tests on 11 semiconductors with no atom heavier than tellurium, r²SCAN's split-off energies were typically 5% under the measured ones (in Carrier and Wei, arXiv:cond-mat/0403409), while its gaps are usually too narrow, and its spin splittings have had only one test against measurement (Sakano et al., arXiv:1205.3005)."}, "notes": ["The bands, and so the gap, were made self-consistent with spin–orbit coupling, with no atom moved.", "Coordinates of k are in the reciprocal axes of the conventional cell.", "The remaining notes are on the crystal's structure and ground state.", "In a crystal of molecules, the gap in r²SCAN+rVV10 was typically 35 to 45% narrower than by G₀W₀ in our tests."], "caution": "The crystal's structure or ground state is in some doubt; see the notes after the results.", "structure": {"cell": {"a": 6.528, "b": 5.703, "c": 8.787, "beta": 100.2}, "sites": [["C", "2a", 0.0588, 0, 0.3383], ["C", "2a", 0.0632, 0.8279, 0.8565], ["C", "2a", 0.1234, 0.6209, 0.7641], ["C", "2a", 0.2738, 0.9463, 0.9138], ["C", "2a", 0.3878, 0.5712, 0.5937], ["C", "2a", 0.4005, 0.8982, 0.7859], ["H", "2a", -0.0107, 0.7746, 0.953], ["H", "2a", 0.0403, 0.447, 0.2191], ["H", "2a", 0.1829, 0.8472, 0.5883], ["H", "2a", 0.2152, 0.4938, 0.8409], ["H", "2a", 0.2571, 0.1352, 0.9296], ["H", "2a", 0.2771, 0.4674, 0.514], ["H", "2a", 0.2854, 0.8464, 0.1277], ["H", "2a", 0.4336, 0.054, 0.723], ["H", "2a", 0.4873, 0.6708, 0.5303], ["H", "2a", 0.4836, 0.4616, 0.6793], ["H", "2a", 0.455, 0.3089, 0.1658], ["O", "2a", 0.1027, 0.0679, 0.4765], ["O", "2a", 0.1515, 0.8461, 0.2748], ["O", "2a", 0.3792, 0.841, 0.0514], ["N", "2a", 0.2689, 0.7363, 0.6738]], "relaxed_in": "r²SCAN+rVV10", "starting_structure": "a measured one from the Crystallography Open Database"}, "values": {"r²SCAN_gap_without_the_coupling_eV": 5.67, "r²SCAN_gap_with_the_coupling_eV": 5.66, "valence_top_at": "Γ", "conduction_bottom_at": "near k = (0.46, 0, 0.25)", "valence_spin_splitting_meV": 0, "valence_spin_splitting_coefficient_α_eV_Å": "under 0.05", "conduction_spin_splitting_meV": 0}, "ground_state": {"method": "r²SCAN+rVV10", "program": "dft", "energy_above_hull_meV_per_atom": 147, "magnetic_order": "none"}, "notes_on_the_results": {"notes": ["Without the coupling, neither edge is a threefold level that lies clear of the other bands, so no split-off energy is given.", "Spins at the valence edge: the band's two branches lie within 1 meV of each other. Near Γ they have no splitting that is linear in k, or one with a coefficient under 0.05 eV Å. The fit gives about 0.014, which is too small to be resolved here.", "Spins at the conduction edge: the band's two branches lie within 1 meV of each other. The edge lies 0.179 Å⁻¹ from the zone-boundary point k = (0.5, 0, 0), where time reversal makes them meet, and 9.2 meV lower than the band there. That is more than the splitting, so the edge has been moved by something else, and no linear coefficient describes it.", "The remaining notes are on the crystal's structure and ground state.", "Learned potentials relaxed some other structures of this formula and put them higher, and DFT didn't calculate them, so one may still be lower."]}, "run_times": {"this_property": ["r²SCAN single point (42 atoms, 36 k-points): 17 s on 4 vCPUs (Intel Xeon 6975P-C).", "r²SCAN single point (42 atoms, 120 k-points): 14 s on 16 vCPUs (AMD EPYC).", "r²SCAN single point with band energies, 2 runs (42 atoms, 36 k-points): 14 s (bands at 33 k-points) and 20 s (bands at 92 k-points) on 16 vCPUs (AMD EPYC).", "r²SCAN+SOC single point with band energies (42 atoms, 36 k-points, with a search for the band edges over many further k-points): 73 s on 16 vCPUs (AMD EPYC).", "Together these used 33 vCPU-minutes."]}}